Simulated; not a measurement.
{"case": "F as an interstitial at the interface of ScSi(010) on Si(001)", "method": "The results below are calculated by density functional theory, and not measured. Each follows the name of its functional. The learned potential PET-MAD relaxed 189 starting structures. From its lowest, the roomiest holes, forms found in other regions and displacements of the best, r²SCAN in our DFT code (PAW, 500 eV, Gaussian smearing of 0.1 eV) relaxed 29 to 0.02 eV/Å on a shifted 3×3 k-mesh, and gave the listed sites' values on 6×6. The slab has a dipole correction. Its two ends are held, at the distance that PET-MAD's relaxation or else the clean cell gave, unless r²SCAN's stress across it was over 0.3 GPa and so reset that. HSE06, also in our DFT code, ran on the whole cell at r²SCAN's structures. Its value is its difference from r²SCAN on 4×4, added to r²SCAN's. Taking that on 3×3 instead moves the energies and shifts that are given by up to 0.03 eV. For 3 of HSE06's sites our DFT code warned that a state with a gap or unpaired electrons might lie lower, which wasn't pursued. Band edges are the bulk crystal's in the same functional, placed in the cell by the potential at its atoms. For the lower density, only each region's lowest site, and any undistorted rival of a distorted one, were relaxed again by r²SCAN in a wider cell, with spin where they had it and values on 2×2. The meshes leave a change of under about 0.03 eV between the densities unresolved. A site has spin only where a moment is given. Nothing has spin–orbit coupling.", "check_against_measurements": "This method failed its check against measurements: r²SCAN missed 14 segregation and partition energies at silicides and germanides by 0.46 eV (root mean square), against 0.28 eV for guessing zero, though nearly all of those rest on one study each and about half weren't at equilibrium. Its shifts at the lowest site missed 22 measured changes in the effective barrier, mostly at unknown densities of dopant, by 0.26 eV, against 0.29 eV for guessing no change, and had the right sign for only 11 of the 15 that were 0.1 eV or more. No measurement tested the segregation energy from the semiconductor's interior, which site is lowest, the barriers themselves, or any value in HSE06 or at the lower density.", "numerical_checks": "In 24 cases at contacts, r²SCAN single points in VASP came within 0.08 eV of our DFT code's for one segregation energy each and any shift, and a finer k-mesh moved those by up to 0.04 eV. A longer search found no lower site for that energy but for a form of Se in Si that only a dense sheet can take. A slab thinner by a fifth moved four dopants' energies at one contact by up to 0.07 eV from the semiconductor's interior and 0.13 eV from the metal's.", "limits": "This is one ordered interface at 0 K, with one dopant atom in each cell. It has no steps, dislocations, vacancies, clusters or second phases, which can dominate a real sample, and nothing tests whether so much of the dopant would dissolve.", "interface": "Calculated figures here are r²SCAN's, unless another method is named. ScSi (CrB type, space group Cmcm, with a = 3.99, b = 9.89 and c = 3.66 Å before straining) is laid with its (010) face on Si(001), and its [1 0 0] direction along the semiconductor's [1 1 0]. The semiconductor has r²SCAN's own lattice, and the contact is strained to fit it, by −3.5% along that direction and +5.1% across it. That leaves it under a mean tension of 1.7 GPa, which a relaxed film lacks. That stress lowers a dopant's energy inside the contact by about 0.05 eV for each 5 Å³ that it adds, and does the opposite for one that shrinks the crystal. This orientation was picked because it fits a small cell, and needn't be the one in which a real film grows. The Si ends in a plane of 4 Si. The next plane has 4 Sc, and the one over it 4 Sc. The bonds from the semiconductor to the contact, up to 1.2 times the sum of the covalent radii, are 28 Si–Sc of 2.73 to 2.82 Å. The slab has 29 Å of the semiconductor under 15 Å of the contact. The contact's far face is held on the strained crystal's sites, and is bare. Hydrogen closes every bond of the semiconductor's far face. In r²SCAN the Fermi level lies in or close to the conduction band, so carriers bend the bands, by 0.09 eV between a depth of 8 Å and where the barrier is read. The learned potential PET-MAD searched over where each crystal ends and how the two lie, with single atoms of Sc and Si added or removed, and r²SCAN relaxed 6 of its lowest structures. The lowest of those was taken. Short anneals with that potential then found no lower arrangement of the same atoms. The search may have missed a lower structure, and kept only abrupt ones, so any mixing or further reaction of the two crystals is left out. The structure wasn't compared with a measured one.", "definitions": "The segregation energy is that of the cell with F on the lowest site found at the interface, less that with it on the lowest found in one side's interior, both as an interstitial. It is negative where the dopant prefers the interface, which reaches from about 3.8 Å under the boundary to 3.8 Å over it. The boundary is the height at which Si, below, meets ScSi. The energies in sites count from that lowest site at the interface. Every cell is neutral and has one dopant, so in an interior too the dopants form a sheet. Its carriers can pass to the other side, 1 to 2 nm away, so that reference isn't a bulk crystal's at a set Fermi level. The shift is the doped cell's barrier for electrons less the clean cell's, from the electrostatic potential at the deep atoms of each side, so that it includes any band bending in the first 1 to 2 nm. The barrier for holes changes by as much the other way. A barrier lies between the Fermi level and a band edge of bulk Si, and is negative where the Fermi level is in that band. F was also tried in place of Sc or Si, with DFT only where the potential put that near the lowest. Sites that replace different atoms are compared at the chemical potentials that the crystals Si and ScSi set.", "warnings": ["Some of these results are doubtful; see the notes after them."], "dopant_density_in_1e14_per_cm2": 1.69, "segregation_energy_eV": {"from the interior of Si": {"r2SCAN": -2.22, "HSE06": -2.17}, "from the interior of ScSi": {"r2SCAN": 0.09, "HSE06": 0.07}}, "electron_barrier_shift_eV": {"r2SCAN": 0.01, "HSE06": 0.01}, "lowest_site_at_the_interface": {"relaxed_in": "r2SCAN", "place": "the interface", "sort": "as an interstitial", "height_over_the_boundary_A": 1.3, "neighbours": "4 Sc at 2.19 to 2.24 Å"}, "partition_energy_eV": {"inside ScSi less inside Si": {"r2SCAN": -2.31, "HSE06": -2.24}}, "barriers_eV": {"r2SCAN": {"clean": {"for electrons": -0.04, "for holes": 0.82}, "doped": {"for electrons": -0.03, "for holes": 0.81}}, "HSE06": {"clean": {"for electrons": -0.01, "for holes": 1.16}, "doped": {"for electrons": 0.0, "for holes": 1.15}}}, "at_a_lower_density_in_r2SCAN": {"dopant_density_in_1e14_per_cm2": 0.42, "segregation_energy_eV": {"from the interior of Si": -2.18, "from the interior of ScSi": 0.08}, "electron_barrier_shift_eV": 0.01, "neighbours_at_the_interface": "4 Sc at 2.19 to 2.23 Å"}, "sites": [{"relaxed_in": "r2SCAN", "place": "the interior of Si", "sort": "as an interstitial", "height_over_the_boundary_A": -14.9, "neighbours": "2 Si at 1.75 to 1.78 Å", "counts_as_the_interface": false, "energy_eV": {"r2SCAN": 2.22, "HSE06": 2.17}}, {"relaxed_in": "r2SCAN", "place": "the interior of Si", "sort": "as an interstitial", "height_over_the_boundary_A": -13.8, "neighbours": "1 Si at 1.84 Å", "counts_as_the_interface": false, "energy_eV": {"r2SCAN": 2.32}, "raises_the_upper_ends_levels_against_the_lowers_by_eV": {"r2SCAN": -0.95}}, {"relaxed_in": "r2SCAN", "place": "the interface", "sort": "as an interstitial", "height_over_the_boundary_A": -2.7, "neighbours": "1 Si at 1.76 Å", "counts_as_the_interface": true, "energy_eV": {"r2SCAN": 1.09}, "electron_barrier_shift_eV": {"r2SCAN": 0.12}}, {"relaxed_in": "r2SCAN", "place": "the first atomic layer of Si", "sort": "in place of Si", "height_over_the_boundary_A": 0.7, "neighbours": "3 Sc at 2.04 to 2.15 Å", "replaces_atom": 87, "moved_off_that_site_A": 1.3, "counts_as_the_interface": true, "energy_eV": {"r2SCAN": 0.14}, "electron_barrier_shift_eV": {"r2SCAN": 0.11}}, {"relaxed_in": "r2SCAN", "place": "the interface", "sort": "as an interstitial", "height_over_the_boundary_A": 0.8, "neighbours": "4 Sc at 2.11 to 2.45 Å", "largest_move_of_another_atom_A": 0.7, "counts_as_the_interface": true, "energy_eV": {"r2SCAN": 0.73}, "electron_barrier_shift_eV": {"r2SCAN": 0.01}}, {"relaxed_in": "r2SCAN", "place": "the interface", "sort": "as an interstitial", "height_over_the_boundary_A": 1.3, "neighbours": "4 Sc at 2.19 to 2.24 Å", "counts_as_the_interface": true, "energy_eV": {"r2SCAN": 0.0, "HSE06": 0.0}, "electron_barrier_shift_eV": {"r2SCAN": 0.01, "HSE06": 0.01}}, {"relaxed_in": "r2SCAN", "place": "the interface", "sort": "as an interstitial", "height_over_the_boundary_A": 1.4, "neighbours": "4 Sc at 2.16 Å", "counts_as_the_interface": true, "energy_eV": {"r2SCAN": 0.38}, "electron_barrier_shift_eV": {"r2SCAN": 0.01}}, {"relaxed_in": "r2SCAN", "place": "the interior of ScSi", "sort": "as an interstitial", "height_over_the_boundary_A": 6.2, "neighbours": "4 Sc at 2.16 to 2.24 Å", "counts_as_the_interface": false, "energy_eV": {"r2SCAN": -0.09, "HSE06": -0.07}}], "change_in_an_electrons_potential_energy": {"about": "In r²SCAN, with the dopant on that lowest site: the median over the other atoms in slices of 4 Å, against the deep atoms of Si.", "height_over_the_boundary_A": [-29, -26, -22, -18, -14, -10, -6, -2, 2, 6, 10, 14], "eV": [0.0, 0.0, 0.0, 0.0, 0.0, 0.0, 0.01, -0.02, -0.1, -0.03, -0.01, -0.01]}, "structures": {"about": "Cartesian positions in Å, both relaxed in r²SCAN. The doped one has the lowest site at the interface, and began from PET-MAD's relaxed structure. Atoms count from 1.", "cell": [[7.6993, 0.0, 0.0], [0.0, 7.6993, 0.0], [0.0, 0.0, 58.3135]], "boundary_z": 36.73, "held_atoms": [1, 2, 9, 10, 17, 18, 25, 26, 33, 34, 35, 36, 37, 38, 39, 40, 123, 124, 131, 132, 139, 140, 147, 148], "clean": ["Si 1.607 5.764 7.814", "Si 1.955 7.689 9.099", "Si 3.876 3.839 10.459", "Si 3.839 5.764 11.820", "Si 5.763 1.915 13.182", "Si 5.765 3.840 14.543", "Si 7.690 7.690 15.905", "Si 7.689 1.916 17.267", "Si 1.607 1.914 7.814", "Si 1.955 3.839 9.099", "Si 3.876 7.689 10.460", "Si 3.839 1.915 11.820", "Si 5.763 5.765 13.181", "Si 5.765 7.689 14.543", "Si 7.690 3.840 15.905", "Si 7.689 5.765 17.268", "Si 5.457 5.764 7.813", "Si 5.805 7.689 9.099", "Si 0.026 3.840 10.459", "Si 7.688 5.764 11.820", "Si 1.914 1.915 13.182", "Si 1.916 3.840 14.543", "Si 3.840 7.690 15.905", "Si 3.840 1.916 17.267", "Si 5.457 1.914 7.814", "Si 5.805 3.839 9.099", "Si 0.026 7.689 10.460", "Si 7.688 1.915 11.820", "Si 1.914 5.765 13.182", "Si 1.916 7.690 14.543", "Si 3.840 3.841 15.905", "Si 3.840 5.765 17.267", "H 0.133 5.764 7.613", "H 2.172 5.764 6.440", "H 2.174 1.914 6.441", "H 0.134 1.914 7.611", "H 3.983 5.764 7.611", "H 6.024 5.764 6.440", "H 3.983 1.914 7.613", "H 6.022 1.914 6.440", "Si 1.915 5.766 18.630", "Si 1.915 7.691 19.992", "Si 3.839 3.841 21.354", "Si 3.840 5.766 22.716", "Si 5.764 1.917 24.078", "Si 5.765 3.842 25.441", "Si 7.690 7.691 26.803", "Si 7.690 1.917 28.165", "Si 1.915 5.766 29.527", "Si 1.915 7.691 30.888", "Si 3.840 3.840 32.250", "Si 1.915 1.916 18.630", "Si 1.915 3.841 19.992", "Si 3.839 7.691 21.354", "Si 3.840 1.917 22.716", "Si 5.764 5.766 24.078", "Si 5.765 7.691 25.441", "Si 7.690 3.841 26.803", "Si 7.690 5.766 28.165", "Si 1.915 1.916 29.527", "Si 1.915 3.841 30.888", "Si 3.840 7.690 32.250", "Si 5.764 5.766 18.630", "Si 5.764 7.691 19.992", "Si 7.689 3.841 21.354", "Si 7.689 5.766 22.716", "Si 1.915 1.917 24.078", "Si 1.915 3.842 25.441", "Si 3.840 7.691 26.803", "Si 3.840 1.917 28.165", "Si 5.765 5.766 29.527", "Si 5.765 7.691 30.888", "Si 7.690 3.841 32.250", "Si 5.764 1.916 18.630", "Si 5.764 3.841 19.992", "Si 7.689 7.691 21.354", "Si 7.689 1.917 22.716", "Si 1.915 5.766 24.078", "Si 1.915 7.691 25.441", "Si 3.840 3.841 26.803", "Si 3.840 5.766 28.165", "Si 5.765 1.916 29.527", "Si 5.765 3.841 30.888", "Si 7.690 7.690 32.250", "Si 3.840 5.765 33.601", "Si 5.765 1.916 34.951", "Si 5.765 3.841 36.452", "Sc 3.840 1.916 37.020", "Sc 5.765 3.842 39.175", "Si 3.840 1.917 39.767", "Sc 3.840 7.691 41.947", "Si 5.765 1.917 41.341", "Si 3.840 1.916 33.601", "Si 5.765 5.765 34.951", "Si 5.764 7.690 36.452", "Sc 3.840 5.765 37.020", "Sc 5.765 7.691 39.175", "Si 3.840 5.766 39.767", "Sc 3.840 3.842 41.946", "Si 5.765 5.767 41.341", "Si 7.690 5.765 33.601", "Si 1.915 1.916 34.951", "Si 1.915 3.841 36.452", "Sc 7.690 1.915 37.020", "Sc 1.915 3.842 39.175", "Si 7.690 1.917 39.767", "Sc 7.690 7.692 41.947", "Si 1.915 1.917 41.341", "Si 7.690 1.916 33.601", "Si 1.915 5.765 34.951", "Si 1.916 7.690 36.452", "Sc 7.690 5.766 37.020", "Sc 1.916 7.691 39.175", "Si 7.690 5.767 39.767", "Sc 7.690 3.842 41.946", "Si 1.915 5.767 41.341", "Sc 1.915 5.769 44.113", "Si 7.690 3.844 44.716", "Sc 7.689 1.919 46.881", "Sc 1.914 3.844 49.073", "Si 7.689 1.919 49.648", "Si 1.915 3.844 46.290", "Sc 7.689 7.694 51.813", "Si 1.914 1.920 51.221", "Sc 1.915 1.919 44.113", "Si 7.690 7.693 44.716", "Sc 7.689 5.769 46.881", "Sc 1.915 7.694 49.073", "Si 7.689 5.769 49.648", "Si 1.915 7.694 46.290", "Sc 7.689 3.845 51.813", "Si 1.914 5.769 51.221", "Sc 5.765 5.769 44.113", "Si 3.840 3.844 44.716", "Sc 3.840 1.919 46.881", "Sc 5.764 3.844 49.073", "Si 3.839 1.920 49.648", "Si 5.765 3.844 46.290", "Sc 3.839 7.694 51.813", "Si 5.764 1.920 51.221", "Sc 5.765 1.919 44.113", "Si 3.840 7.693 44.716", "Sc 3.840 5.769 46.881", "Sc 5.764 7.694 49.073", "Si 3.839 5.769 49.648", "Si 5.765 7.693 46.290", "Sc 3.839 3.845 51.813", "Si 5.764 5.769 51.221"], "doped": ["Si 1.607 5.764 7.710", "Si 1.955 7.689 8.995", "Si 3.876 3.839 10.354", "Si 3.839 5.764 11.714", "Si 5.764 1.915 13.075", "Si 5.766 3.840 14.435", "Si 7.691 7.689 15.796", "Si 7.691 1.915 17.157", "Si 1.607 1.914 7.710", "Si 1.955 3.839 8.995", "Si 3.876 7.689 10.354", "Si 3.839 1.915 11.714", "Si 5.764 5.764 13.074", "Si 5.766 7.689 14.435", "Si 7.691 3.840 15.796", "Si 7.691 5.765 17.158", "Si 5.457 5.764 7.709", "Si 5.805 7.689 8.995", "Si 0.026 3.839 10.354", "Si 7.688 5.764 11.714", "Si 1.914 1.915 13.075", "Si 1.917 3.840 14.435", "Si 3.841 7.689 15.796", "Si 3.841 1.915 17.157", "Si 5.457 1.914 7.710", "Si 5.805 3.839 8.995", "Si 0.026 7.689 10.354", "Si 7.688 1.915 11.714", "Si 1.914 5.764 13.074", "Si 1.917 7.689 14.435", "Si 3.841 3.840 15.796", "Si 3.841 5.765 17.158", "H 0.133 5.764 7.509", "H 2.172 5.764 6.337", "H 2.174 1.914 6.337", "H 0.134 1.914 7.507", "H 3.983 5.764 7.507", "H 6.024 5.764 6.337", "H 3.983 1.914 7.509", "H 6.022 1.914 6.336", "Si 1.916 5.765 18.519", "Si 1.916 7.691 19.880", "Si 3.841 3.840 21.241", "Si 3.840 5.765 22.601", "Si 5.766 1.916 23.966", "Si 5.766 3.844 25.323", "Si 7.689 7.688 26.685", "Si 7.685 1.917 28.041", "Si 1.915 5.766 29.415", "Si 1.916 7.705 30.760", "Si 3.831 3.833 32.130", "Si 1.916 1.915 18.518", "Si 1.916 3.840 19.880", "Si 3.841 7.691 21.241", "Si 3.841 1.916 22.603", "Si 5.766 5.766 23.959", "Si 5.765 7.687 25.323", "Si 7.689 3.844 26.686", "Si 7.690 5.766 28.052", "Si 1.916 1.917 29.389", "Si 1.915 3.827 30.761", "Si 3.831 7.701 32.130", "Si 5.766 5.765 18.519", "Si 5.766 7.690 19.880", "Si 7.691 3.840 21.241", "Si 7.692 5.765 22.601", "Si 1.916 1.916 23.965", "Si 1.916 3.842 25.326", "Si 3.842 7.688 26.686", "Si 3.847 1.917 28.042", "Si 5.766 5.766 29.416", "Si 5.766 7.693 30.778", "Si 7.700 3.833 32.131", "Si 5.766 1.915 18.519", "Si 5.766 3.840 19.880", "Si 7.691 7.691 21.241", "Si 7.690 1.916 22.604", "Si 1.916 5.766 23.964", "Si 1.916 7.690 25.326", "Si 3.842 3.844 26.686", "Si 3.841 5.766 28.053", "Si 5.766 1.916 29.412", "Si 5.766 3.840 30.777", "Si 7.701 7.701 32.130", "Si 3.805 5.767 33.462", "Si 5.765 1.917 34.860", "Si 5.765 3.931 36.225", "Sc 3.805 1.917 37.023", "Sc 5.765 3.860 39.110", "Si 3.739 1.917 39.864", "Sc 3.850 7.672 41.952", "Si 5.764 1.918 41.323", "Si 3.832 1.918 33.502", "Si 5.765 5.767 34.749", "Si 5.765 7.603 36.224", "Sc 3.828 5.767 36.996", "Sc 5.764 7.674 39.110", "Si 3.850 5.767 39.740", "Sc 3.851 3.863 41.952", "Si 5.765 5.767 41.341", "Si 7.725 5.768 33.462", "Si 1.916 1.917 34.870", "Si 1.916 3.834 36.395", "Sc 7.724 1.918 37.023", "Sc 1.915 3.846 39.136", "Si 7.790 1.917 39.864", "Sc 7.679 7.672 41.952", "Si 1.915 1.918 41.408", "Si 7.699 1.917 33.503", "Si 1.916 5.767 34.874", "Si 1.915 7.700 36.395", "Sc 7.701 5.767 36.996", "Sc 1.915 7.688 39.135", "Si 7.679 5.767 39.741", "Sc 7.678 3.862 41.952", "Si 1.915 5.767 41.314", "Sc 1.914 5.768 44.110", "Si 7.689 3.841 44.718", "Sc 7.687 1.918 46.881", "Sc 1.914 3.844 49.074", "Si 7.690 1.920 49.650", "Si 1.915 3.844 46.294", "Sc 7.689 7.694 51.814", "Si 1.914 1.920 51.221", "Sc 1.915 1.918 44.138", "Si 7.689 7.695 44.718", "Sc 7.687 5.768 46.883", "Sc 1.914 7.694 49.074", "Si 7.689 5.769 49.650", "Si 1.915 7.692 46.294", "Sc 7.689 3.845 51.814", "Si 1.914 5.769 51.221", "Sc 5.765 5.768 44.111", "Si 3.840 3.841 44.718", "Sc 3.842 1.918 46.881", "Sc 5.764 3.845 49.073", "Si 3.838 1.920 49.650", "Si 5.764 3.845 46.292", "Sc 3.839 7.694 51.814", "Si 5.764 1.920 51.221", "Sc 5.764 1.918 44.100", "Si 3.840 7.695 44.718", "Sc 3.841 5.768 46.883", "Sc 5.764 7.693 49.073", "Si 3.839 5.769 49.650", "Si 5.764 7.691 46.292", "Sc 3.839 3.845 51.814", "Si 5.764 5.769 51.221", "F 5.765 1.917 38.006"]}, "notes_on_the_results": {"warnings": ["In r²SCAN the Fermi level of the clean and doped cells lies at or past a band edge of Si. Carriers then limit the shift, which depends on the method's gap and the slab's thickness.", "In HSE06 the Fermi level of the clean and doped cells lies at or past a band edge of Si. Carriers then limit the shift, which depends on the method's gap and the slab's thickness."]}, "run_times": ["r²SCAN relaxation in our DFT code, 37 runs (148 to 149 atoms): 116 to 593 s each on 16 vCPUs (AMD EPYC).", "search of the dopant's sites with the learned potential PET-MAD (148 atoms): 707 s on 16 vCPUs (AMD EPYC).", "r²SCAN single point in our DFT code, 21 runs (2 to 149 atoms): 3 to 663 s each on 16 vCPUs (AMD EPYC).", "HSE06 single point in our DFT code, 8 runs (148 to 149 atoms): 192 to 465 s each on 32 vCPUs (AMD EPYC).", "run in our DFT code that needed a larger machine, 4 runs (592 to 593 atoms): 538 to 1,534 s each on 60 vCPUs (AMD EPYC, Intel Xeon).", "r²SCAN relaxation in our DFT code, 4 runs (592 to 593 atoms): 635 to 1,301 s each on 60 vCPUs (AMD EPYC, Intel Xeon).", "run in our DFT code that needed a larger machine (592 atoms): 289 s on 32 vCPUs (AMD EPYC).", "r²SCAN single point in our DFT code (592 atoms): 481 s on 60 vCPUs (Intel Xeon).", "r²SCAN single point in our DFT code, 3 runs (593 atoms): 744 to 926 s each on 32 vCPUs (AMD EPYC).", "r²SCAN band edges of a bulk crystal in our DFT code, 2 runs (2 atoms): 5 s each on 16 vCPUs (AMD EPYC).", "HSE06 band edges of a bulk crystal in our DFT code (2 atoms): 7 s on 16 vCPUs (AMD EPYC)."]}